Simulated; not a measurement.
{"formula": "CuHAsO4·H2O", "space_group": "P-1", "property": "altermagnetism and spin splitting", "method": {"name": "r²SCAN+U+rVV10 (U = 3 eV on Cu)", "program": "dft", "known_error": "Its classing of a given order agreed with a second analysis for all 137 antiferromagnets in our tests, so it is as sure as the calculated order and structure."}, "notes": ["These values belong to the calculated collinear order, which may well not be the real one, and another order would have others.", "The remaining notes are on the crystal's structure and ground state.", "In our tests on ten oxides and oxychlorides of divalent Cu, the gap in r²SCAN with a U missed measured ones by 0.4 eV on average, and was from 1.0 too narrow to 0.4 too wide.", "r²SCAN+U+rVV10 can choose the wrong magnetic order, or give one to a crystal that really has none."], "structure": {"cell": {"a": 6.419, "b": 8.012, "c": 15.508, "alpha": 86.88, "beta": 83.44, "gamma": 84.47}, "sites": [["Cu", "2i", 0.1123, 0.1451, 0.0482], ["Cu", "2i", 0.1472, 0.0872, 0.4327], ["Cu", "2i", 0.3616, 0.3636, 0.5436], ["Cu", "2i", 0.3881, 0.4079, 0.9385], ["H", "2i", 0.0609, 0.1627, 0.2785], ["H", "2i", 0.0954, 0.9024, 0.1684], ["H", "2i", 0.1124, 0.6303, 0.2413], ["H", "2i", 0.1494, 0.3168, 0.319], ["H", "2i", 0.1554, 0.5036, 0.6857], ["H", "2i", 0.2086, 0.658, 0.8533], ["H", "2i", 0.2753, 1.015, 0.1782], ["H", "2i", 0.3477, 0.9187, 0.7491], ["H", "2i", 0.367, 0.8267, 0.3561], ["H", "2i", 0.3321, 0.6205, 0.6907], ["H", "2i", 0.3919, 0.3808, 0.7738], ["H", "2i", 0.4316, 0.1969, 0.8205], ["As", "2i", 0.0852, 0.5579, 0.1032], ["As", "2i", 0.1413, 0.6377, 0.4109], ["As", "2i", 0.3516, 0.971, 0.6043], ["As", "2i", 0.3945, 0.8542, 0.9064], ["O", "2i", 0.0233, 0.3724, 0.1461], ["O", "2i", 0.0791, 0.3226, 0.5215], ["O", "2i", 0.0993, 0.344, 0.9571], ["O", "2i", 0.0804, 0.6941, 0.1859], ["O", "2i", 0.11, 0.5177, 0.3297], ["O", "2i", 0.1283, 0.0201, 0.1639], ["O", "2i", 0.1596, 0.1924, 0.3171], ["O", "2i", 0.1523, 0.9527, 0.5438], ["O", "2i", 0.1666, 0.9136, 0.9656], ["O", "2i", 0.2091, 0.8272, 0.3605], ["O", "2i", 0.2728, 0.8714, 0.7019], ["O", "2i", 0.3089, 0.5038, 0.684], ["O", "2i", 0.3226, 0.5527, 0.0428], ["O", "2i", 0.3457, 0.5716, 0.4686], ["O", "2i", 0.3641, 0.667, 0.8595], ["O", "2i", 0.3916, 0.1687, 0.6269], ["O", "2i", 0.4099, 0.1795, 0.03], ["O", "2i", 0.4327, 0.1403, 0.4413], ["O", "2i", 0.4525, 0.3174, 0.8228], ["O", "2i", 0.4551, 0.9871, 0.8215]], "relaxed_in": "r²SCAN+U+rVV10 (U = 3 eV on Cu)", "starting_structure": "a measured one from the Crystallography Open Database"}, "values": {"is_altermagnet": false, "largest_spin_moment_within_a_sphere_μB": 0.76}, "ground_state": {"method": "r²SCAN+U+rVV10", "program": "dft", "energy_above_hull_meV_per_atom": 0, "magnetic_order": "antiferromagnetic"}, "notes_on_the_results": {"notes": ["In the calculated order, spins are opposed in all of the Cu2–Cu2 pairs at 3.03 Å and in all of the Cu4–Cu4 pairs at 3.04 Å. An element's sites are numbered as they come in the structure. The real crystal's pattern can be another.", "It isn't an altermagnet, since a translation takes one spin's atoms to the other's, which makes the two spins' bands the same at every k-point. None of the orders that were searched is one."]}}